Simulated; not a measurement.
{"formula": "V2Ru5GaB2", "space_group": "P4/mbm", "property": "relaxed structure and formation energy", "method": {"name": "r²SCAN", "program": "dft", "known_error": "On magnetic metals in our tests, it missed measured formation enthalpies by 0.08 eV per atom and volumes by 2% on average. Its competing phases and elements may have used any of our builds. Put on one zero, their energies agreed within 0.13 meV per atom in nine of ten, but about one magnetic run in fifty ended in another state."}, "notes": ["A learned potential took the relaxation's first steps, and DFT finished it. No distortion of lower symmetry was looked for, except any that an order of spins or orbitals brings, so the crystal may be unstable against one.", "The hull is built from a list of measured and predicted phases of these elements, in the same method. Most of those were relaxed by a learned potential and then loosely by DFT, which in a few left the potential's cell as it was.", "In our tests the cohesive energies of 22 transition metals missed by 0.4 eV per atom on average, and a compound carries its elements' errors in proportion.", "The states at the Fermi level are averaged over about 0.1 eV.", "A label such as Ru1 counts that element's sites, in the structure's order.", "Our list of phases has no other structure of this formula, so none was compared.", "r²SCAN can give a metal moments that are too large, or that the real one lacks, and can choose the wrong order."], "caution": "Some of these results are doubtful; see the notes after them.", "structure": {"cell": {"a": 9.11, "c": 2.916}, "sites": [["V", "4g", 0.176, 0.676, 0], ["Ru", "2c", 0, 0.5, 0.5], ["Ru", "8j", 0.073, 0.2132, 0.5], ["Ga", "2a", 0, 0, 0], ["B", "4g", 0.374, 0.874, 0]], "relaxed_in": "r²SCAN", "before_relaxation": {"source": "a calculated one from the Alexandria database", "space_group": "P4/mbm", "cell": {"a": 9.187, "c": 2.932}, "sites": [["V", "4g", 0.1757, 0.6757, 0], ["Ru", "2c", 0, 0.5, 0.5], ["Ru", "8j", 0.0724, 0.2136, 0.5], ["Ga", "2a", 0, 0, 0], ["B", "4g", 0.3738, 0.8738, 0]]}}, "values": {"formation_energy_eV_per_atom": -0.415, "energy_above_hull_meV_per_atom": 65, "cohesive_energy_eV_per_atom": 6.02, "band_gap_eV": 0.0, "states_at_fermi_level_per_eV_per_atom": 0.46, "unenhanced_sommerfeld_coefficient_mJ_per_K2_per_mol_of_atoms": 1.08, "density_g_per_cm3": 9.59, "volume_Å3_per_atom": 12.1, "magnetic_order": "antiferromagnetic", "kind_of_order_is_decided_in_this_method": false, "net_moment_μB_per_formula_unit": 0.0, "dimensions_of_bonding": 3, "is_polar": false, "nearest_neighbours_Å": {"Ru–B": 2.12, "Ru–Ga": 2.52, "V–B": 2.55}, "neighbours": {"V": "3 B (1 at 2.55 and 2 at 2.79 Å), 10 Ru (2 at 2.70, 4 at 2.73 and 4 at 2.88 Å) and 2 V at 2.92 Å", "Ru1": "4 B at 2.18 Å, 4 V at 2.70 Å and 6 Ru (4 at 2.70 and 2 at 2.92 Å)", "Ru2": "2 B at 2.12 Å (87° apart), 2 Ga at 2.52 Å, 6 Ru at 2.70 to 2.92 Å and 4 V (2 at 2.73 and 2 at 2.88 Å)", "Ga": "8 Ru at 2.52 Å and 2 Ga at 2.92 Å", "B": "6 Ru (4 at 2.12 and 2 at 2.18 Å) and 3 V (1 at 2.55 and 2 at 2.79 Å)"}, "shortest_distances_of_other_pairs_Å": {"V–Ga": 3.36}, "lowest_mixture_of_other_formulas": [{"formula": "Ru2VGa", "space_group": "Fm-3m", "share_of_atoms": 0.4, "formation_energy_eV_per_atom": -0.554, "structure_is_from": "the Materials Project"}, {"formula": "V7Ru6B8", "space_group": "P6/m", "share_of_atoms": 0.3, "formation_energy_eV_per_atom": -0.661, "structure_is_by_analogy": true}, {"formula": "RuB", "space_group": "P-6m2", "share_of_atoms": 0.171, "formation_energy_eV_per_atom": -0.356, "structure_is_by_analogy": true}, {"formula": "Ru", "share_of_atoms": 0.129}], "energy_above_that_mixture_meV_per_atom": 65}, "notes_on_the_results": {"notes": ["The formation energy is relative to bcc V, hcp Ru, α-Ga and α-rhombohedral B.", "The magnetic order is undecided, since the lowest states are too close to rank with confidence."]}, "run_times": {"relaxation_and_ground_state": ["The learned potential PET-OMat, first guess at the structure, which DFT may not use (20 atoms): 8 s on 4 vCPUs (Intel Xeon).", "r²SCAN single point, 5 runs (20 atoms): from 11 s (126 k-points, light settings) to 18 s (144 k-points, spin-polarised, light settings) on 4 vCPUs (AMD EPYC), summing to 75 s.", "r²SCAN single point, 9 runs (spin-polarised): from 7 s (20 atoms, 162 k-points, light settings) to 72 s (40 atoms, 176 k-points) on 16 vCPUs, summing to 3.9 min.", "r²SCAN relaxation, 2 runs (spin-polarised): 21 s (20 atoms, 144 k-points, 5 steps) and 58 s (40 atoms, 176 k-points, 4 steps) on 16 vCPUs.", "r²SCAN single point, 5 runs (40 atoms, spin-polarised, light settings): from 72 s (72 k-points) to 91 s (81 k-points) on 16 vCPUs, summing to 6.8 min.", "r²SCAN single point with band energies (40 atoms, 176 k-points, bands at 86 k-points, spin-polarised): 64 s on 16 vCPUs (AMD EPYC).", "Together these used 3.6 vCPU-hours."]}}